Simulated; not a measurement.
{"formula": "Ag3TcCl7", "space_group": "Cm", "property": "band gap", "method": {"name": "HSE06, without phonons or spin–orbit coupling", "program": "dft", "known_error": "In our one test on a magnet of a 4d or 5d metal HSE06's gap was about 2 eV wider than the measured one, and in 44 magnetic insulators of 3d metals it missed by 0.7 eV on average."}, "notes": ["Whether the gap is direct is judged in the zone of the magnetic cell, which is twice as large as the crystal's primitive cell and folds its bands.", "The remaining notes are on the crystal's structure and ground state.", "r²SCAN+rVV10 can choose the wrong magnetic order, or give one to a crystal that really has none."], "caution": "The crystal's structure or ground state is in some doubt; see the notes after the results.", "values": {"band_gap_eV": 2.02, "gap_type": "direct", "least_direct_gap_eV": 2.02}, "structure": {"cell": {"a": 8.409, "b": 9.894, "c": 6.294, "beta": 104.31}, "sites": [["Ag", "2a", 0, 0, 0], ["Ag", "4b", -0.0546, 0.253, 0.5296], ["Tc", "2a", 0.4824, 0, 0.0623], ["Cl", "2a", 0.2797, 0, 0.2755], ["Cl", "2a", 0.6768, 0, 0.8534], ["Cl", "2a", 0.9892, 0, 0.5876], ["Cl", "4b", 0.1307, 0.3279, 0.2897], ["Cl", "4b", 0.3315, 0.1739, 0.8493]], "relaxed_in": "r²SCAN+rVV10", "starting_structure": "a calculated one from the Alexandria database"}, "ground_state": {"method": "r²SCAN+rVV10", "program": "dft", "energy_above_hull_meV_per_atom": 59, "band_gap_eV": 1.07, "magnetic_order": "antiferromagnetic"}, "notes_on_the_results": {"notes": ["The remaining notes are on the crystal's structure and ground state.", "The crystal's relaxation moved far from the starting structure."]}, "run_times": {"this_property": ["HSE06 single point with band energies (22 atoms, 18 k-points, bands at 6 k-points, spin-polarised): 2.4 min on 16 vCPUs (Intel Xeon)."]}}